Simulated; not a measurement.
{"material": "amorphous Sn₅₂Zn₄₀W₈ oxide", "family": "amorphous oxide semiconductors", "design": {"base": "Sn", "second": "Zn", "second_percent": 40, "third": "W", "third_percent": 8, "fourth": null, "fourth_percent": 0}, "nominal_atomic_percent": {"O": 62.69, "Sn": 19.4, "W": 2.99, "Zn": 14.93}, "method": "The learned potential PET-MAD-S 1.6 cooled 6 melts of about 100 atoms (starting temperature 3200 to 3600 K) at 71 to 79 K/ps, with its pressure corrected to DFT's, to 45% of their starting temperature, and then to 300 K in a few ps. r²SCAN+rVV10 then relaxed each glass's atoms and volume at 0 K. Springs kept the hot anions from pairing. So fast a quench leaves more disorder than a real glass has, and the composition may really crystallise or unmix. VASP then calculated the cells in r²SCAN+rVV10 at one k-point, without spin. A cell counts as relaxed if no force is over 0.15 eV/Å. A learned potential proposes how the ions follow a strain or a field, and directions in which it slides are pinned. That can leave one cell's modulus a fifth too high. The moduli are Voigt's averages, an upper bound. Neighbours are counted within 1.32 times the cation's usual distance to its three nearest anions, and their means are over the cations. The mean bond length averages each kind of bond's median. The formation energy is from the elements' crystals and molecules, whose runs had their own cutoff and k-meshes, with no correction. The electrons' responses are plain r²SCAN's. ε∞ is from our DFT code, by perturbation theory on a 3×3×3 mesh, with the cells as VASP had relaxed them. The ions' part of κ is VASP's, with Born charges from a finite field at one k-point. The spectrum is VASP's, of independent electrons on a 3×3×3 mesh, with the empty bands raised by HSE06's shift. Tauc's line is fitted where α is 30,000 to 200,000 per cm, and no gap is given where it ends well below the cells' lowest transitions. The index is at 633 nm, from our DFT code's ε∞, with that spectrum's dispersion.", "check_against_measurements": {"summary": "Against measurements on dense films and bulk glasses of oxides and oxynitrides, this method's mean error, and its root-mean-square error in a change, were: density 1% low and 5% (45 cases); Young's modulus 18% low and 21% (29 cases); index 1% high and 3% (34 cases); dielectric constant κ 3% low and 37% (76 cases); Tauc gap 13% low and 23% (31 cases, and 1 with no value). Over amorphous materials of all sorts, they were 1% high and 2% for 50 bond lengths, and 1% high and 13% for 53 coordination numbers. No formation energy or thermal conductivity was compared. Those cases had ε∞ from VASP's finite field at one k-point, so the index and κ with our DFT code's ε∞ haven't been compared with measurements.", "properties": {"density": {"bar": "met", "least_change_taken_as_resolved": "12%"}, "Young's modulus": {"bar": "missed, with an error in a change of 21% (23% among films), against a bar of 11% and 64% for predicting no change", "least_change_taken_as_resolved": "26%"}, "refractive index": {"bar": "missed, with an error in a change of 4.1% among films, against a bar of 3.5% and 19% for predicting no change", "least_change_taken_as_resolved": "7%"}, "dielectric constant κ": {"bar": "missed, with an error in a change of 37% (45% among films), against a bar of 15% and 90% for predicting no change", "least_change_taken_as_resolved": "57%"}, "mean bond length": {"bar": "missed, with an error in a change of 2.7% among films, against a bar of 2% and 22% for predicting no change", "least_change_taken_as_resolved": "4%"}, "mean coordination number": {"bar": "missed, with an error in a change of 13% (15% among films), against a bar of 10% and 69% for predicting no change", "least_change_taken_as_resolved": "17%"}}}, "density_g_per_cm3": {"mean": 6.431, "standard_error": 0.05, "cells": 6}, "youngs_modulus_gpa": {"mean": 118.849, "standard_error": 6.837, "cells": 5}, "refractive_index": {"mean": 2.136, "standard_error": 0.02, "cells": 4}, "static_dielectric_constant": {"mean": 15.859, "standard_error": 0.581, "cells": 4}, "tauc_gap_ev": {"mean": 2.717, "standard_error": 0.078, "cells": 4}, "mean_coordination": {"mean": 5.276, "standard_error": 0.044, "cells": 6}, "mean_bond_length_angstrom": {"mean": 2.027, "standard_error": 0.005, "cells": 6}, "formation_energy_ev_per_atom": {"mean": -1.761, "standard_error": 0.006, "cells": 6}, "reuss_lower_bound_on_youngs_modulus_gpa": 104.921, "neighbours": {"O": {"Sn": {"number": 1.796, "median_distance_angstrom": 2.064}, "W": {"number": 0.254, "median_distance_angstrom": 1.866}, "Zn": {"number": 1.09, "median_distance_angstrom": 2.003}}, "Sn": {"O": {"number": 5.803, "median_distance_angstrom": 2.064}}, "W": {"O": {"number": 5.333, "median_distance_angstrom": 1.866}}, "Zn": {"O": {"number": 4.578, "median_distance_angstrom": 2.003}}}, "spectrum": {"note": "Near and below the gap it includes the defect states that so fast a quench leaves.", "photon_energy_ev": [1.7, 2.2, 2.7, 3.2, 3.7, 4.2, 4.7, 5.2, 5.7], "epsilon_2": [0.0, 0.001, 0.064, 0.315, 0.605, 0.953, 1.494, 2.092, 2.497]}, "notes_on_the_results": {"remarks": ["Cell 4 gave no elastic constants. They came out unstable, which this method's noise can cause.", "HSE06's highest filled and lowest empty levels at Γ, which may be a defect's, lie 2.71, 2.57, 2.33, 2.31 eV apart in the cells. It puts the six levels on each side of the gap 1.16 eV further apart, on average, than r²SCAN does.", "Tauc's line is fitted to the cells' mean r²SCAN spectrum of independent electrons, raised by that much, where α is 30,000 to 200,000 cm⁻¹. α first reaches 10,000 cm⁻¹ at 3.05 eV and 100,000 cm⁻¹ at 4.35 eV.", "The cells' own indices are 2.118, 2.121, 2.196, 2.108, and those cells' mean density is 6.445 g/cm³."]}, "run_times": ["r²SCAN response to a field in our DFT code, 4 runs (99 to 102 atoms): 27 to 30 s each on one H100."]}